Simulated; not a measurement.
{"compound": "Co(hmds)(tmeda)(C4H14NSi2)", "formula": "C16H48CoN4Si4", "g_per_mol": 467.9, "ligands_with_charges_guessed_from_their_bond_lengths": {"hmds": "C[Si](C)(C)[N-][Si](C)(C)C, bound by 1 N", "tmeda": "CN(C)CCN(C)C, bound by 2 N", "C4H14NSi2": "C[SiH](C)[N-][SiH](C)C, bound by 1 N"}, "crystal": "The start is a measured structure (at 100 K, König et al., 2014, doi:10.1021/ic5002682; COD 4338220). As it's used here, it's in P2_1 and is made of molecules, with 2 C16H48CoN4Si4 in a primitive cell.", "method": "Plane-wave PAW DFT in VASP 6.6.1, at 520 eV, without spin–orbit coupling. rev-vdW-DF2 relaxed the crystal, with its cell and in its starting symmetry unless a mode at Γ proved clearly unstable, and the free molecule. r²SCAN-D4, r²SCAN+rVV10 and, in all but the dearest crystals, PBE0-D4 are single points on those structures. The compound is taken to stay this crystal and to evaporate whole: melting, other crystal forms, the loss of a ligand and decomposition weren't calculated, so a value doesn't show that it can be sublimed. Each molecule is in a cube that keeps it over 9 Å from its images, with a dipole correction. The crystal's k-mesh is 2×2×1 for its energies, in a primitive cell of 9.2×10.2×14.6 Å, and repeats over at least 10.5 Å for its relaxation. PBE0's exact exchange is cut off at 7 Å in both phases. No larger or smaller molecule was tried in the vapour. Its vibrations weren't calculated, so it has no vapour pressure, and the crystal's stability is untested.", "known_errors": ["In a check against measurements, rev-vdW-DF2 met our marks for enthalpies and temperatures, but missed our mark for changes between like compounds. They're mostly halides, carbonyls, cyclopentadienyls and β-diketonates, with no amide or alkoxide. Some vibrations, single points and gases' shapes were redone after its first scores.", "On 69 measured crystals the enthalpy's mean error was 13% in rev-vdW-DF2, 13% in r²SCAN-D4, 19% in r²SCAN+rVV10 and 11% in PBE0-D4, with biases of +8%, +3%, +17% and +3%. Part of that is the measurements', as two of one compound differ by 13% on average, in the 39 that have several. In rev-vdW-DF2 the change between 92 like pairs was off by 14 kJ/mol (81% of its mean size), with the right sign in 40 of the 53 changes of 10 kJ/mol or more.", "On 29, the kelvins at which a measured pressure is reached were off by 8%, 12%, 8% and 12%, in that order of methods, and the pressures by a mean 1.0, 1.6, 1.0 and 1.7 powers of ten. For the 16 metal-organics, hypothetical packings included, log10 of the calculated pressure over the measured one averaged +1.2, +1.9, +0.1 and +2.4, and 9 M(acac)3's entropies of sublimation were 12 to 20% too high, which r²SCAN+rVV10's high enthalpies offset.", "Hypothetical packings were off by 24% in 25 enthalpies and 15% in 6 temperatures, in rev-vdW-DF2. The worst temperature, ZrBr4's, was off by -44%.", "A second DFT program, our DFT code, repeated 44 early crystals' static energies on the same structures. It differed by a mean 1.5% in r²SCAN+rVV10, but was always lower in rev-vdW-DF2: by 4 to 7% for compounds with carbon, and by up to 18% for halides.", "In small crystals, 680 eV (six tested) or finer grids (five) moved the static energies by 0.6% at most. Another 3 Å on the least vacuum and the mesh's least repeat (eleven) moved them by up to 0.3%, or 2% in SbI3. A larger cell for the vibrations moved six crystals' entropies by up to 1.6%, and their lowest optical modes by up to 7%, but in 39 whose first cell had forces of over 0.04 eV/Å it moved the entropy by up to 6%, and in 17 of those a low mode by 10 to 58%. ", "For a random 30 early molecules of over 35 atoms, a longer search of the gas's shapes, from another seed, gained at most 0.6 kJ/mol (0.3% of the static energy). "], "spin": {"net_unpaired_electrons": "3", "about": "The lowest that was found in r²SCAN, for the molecule in its starting shape. It's held in both phases, with the crystal's molecules parallel.", "others_in_kJ_per_mol_above_it": {"1": 75, "5": 353}}, "sublimation": [{"change": "Co(hmds)(tmeda)(C4H14NSi2), crystal → Co(hmds)(tmeda)(C4H14NSi2), gas", "static_energy_kJ_per_mol": {"rev-vdW-DF2": 142.2, "r²SCAN-D4": 127.5, "r²SCAN+rVV10": 145.3, "PBE0-D4": 122.5, "range": "22.8 kJ/mol, 17% of their mean size"}, "enthalpy_at_298_K_kJ_per_mol_guessed_as_2RT_less": {"rev-vdW-DF2": 137.2, "r²SCAN-D4": 122.5, "r²SCAN+rVV10": 140.4, "PBE0-D4": 117.5, "range": "22.9 kJ/mol, 18% of their mean size"}}], "parts_of_the_first_static_energy_kJ_per_mol": {"parting_the_rigid_molecules_in_rev-vdW-DF2": 149.5, "their_relaxing_in_the_gas_in_rev-vdW-DF2": -7.3, "the_D4_term_of_r²SCAN-D4": 86.4, "the_D4_term_of_PBE0-D4": 132.6}, "in_rev-vdW-DF2": {"mean_bonds_Å": {"measured": {"Co–N": 2.086}, "relaxed_crystal": {"Co–N": 2.064}, "gas": {"Co–N": 2.08}}, "crystal": {"density_g_per_cm3": 1.169, "short_contacts_between_molecules_Å": {"Si···H": 3.07, "C···H": 2.75, "H···H": 2.21}, "space_group": "P2_1", "hall_symbol": "P 2yb", "cell_Å_and_degrees": [9.243, 14.617, 10.174, 90.0, 104.714, 90.0], "fractional_sites": "Co 0.2080 0.7447 0.3547; Si 0.4816 0.7308 0.6199; Si 0.2188 0.8494 0.6251; Si 0.2143 0.9423 0.2328; Si 0.9150 0.8470 0.1885; N 0.3118 0.7778 0.5400; N 0.1072 0.8478 0.2490; N 0.3131 0.6686 0.2200; N 0.1092 0.6117 0.3780; C 0.4729 0.6883 0.2329; C 0.2314 0.6881 0.0776; C 0.1843 0.5730 0.5129; C 0.9472 0.6136 0.3685; C 0.2956 0.5708 0.2525; C 0.1397 0.5524 0.2697; C 0.6479 0.8103 0.6470; C 0.4849 0.6791 0.7917; C 0.1035 0.7874 0.7265; C 0.3495 0.9317 0.7418; C 0.1404 0.0545 0.2841; C 0.4128 0.9352 0.3412; C 0.2301 0.9574 0.0516; C 0.8333 0.9575 0.1023; C 0.8126 0.8294 0.3268; C 0.8457 0.7589 0.0497; H 0.5371 0.6775 0.3385; H 0.4850 0.7598 0.2042; H 0.5177 0.6433 0.1647; H 0.2420 0.7611 0.0571; H 0.1118 0.6731 0.0604; H 0.2779 0.6465 0.0071; H 0.1384 0.5042 0.5236; H 0.1650 0.6185 0.5925; H 0.3054 0.5674 0.5248; H 0.8861 0.6392 0.2685; H 0.9263 0.6592 0.4476; H 0.9062 0.5444 0.3842; H 0.3803 0.5553 0.3476; H 0.3188 0.5262 0.1723; H 0.0545 0.5671 0.1747; H 0.1285 0.4790 0.2936; H 0.6565 0.8424 0.5514; H 0.7523 0.7721 0.6898; H 0.6400 0.8651 0.7194; H 0.4650 0.7319 0.8628; H 0.5950 0.6482 0.8375; H 0.3989 0.6257 0.7843; H 0.0139 0.7463 0.6602; H 0.0497 0.8361 0.7823; H 0.1730 0.7405 0.8016; H 0.4353 0.8966 0.8211; H 0.2873 0.9774 0.7941; H 0.4076 0.9745 0.6821; H 0.0647 0.0906 0.1986; H 0.2353 0.1005 0.3272; H 0.0802 0.0432 0.3632; H 0.4175 0.9455 0.4494; H 0.4786 0.9899 0.3087; H 0.4678 0.8694 0.3332; H 0.3040 0.9055 0.0242; H 0.2778 0.0251 0.0382; H 0.1204 0.9518 0.9771; H 0.8399 0.0144 0.1746; H 0.7135 0.9453 0.0536; H 0.8870 0.9799 0.0227; H 0.8898 0.8337 0.4288; H 0.7542 0.7633 0.3194; H 0.7273 0.8832 0.3200; H 0.7222 0.7597 0.0188; H 0.8799 0.6878 0.0780; H 0.8853 0.7758 0.9589; H 0.5144 0.6527 0.5345; H 0.1107 0.9084 0.5255"}, "gas": {"Co(hmds)(tmeda)(C4H14NSi2)": {"search": "The learned potential OrbMol-v2 relaxed 40 shaken starts, with any groups turned, and no other isomer tried. DFT relaxed the shape that it has in the crystal's start, and the potential's lowest. The first ended lower, by 0.7 kJ/mol.", "ligand_atoms_at_bonding_distance": "Co has 4 N", "dipole_D_in_r²SCAN": 7.12, "structure_Å": "Co -0.328 -0.342 -0.286; Si 0.200 -2.333 2.146; Si 0.017 0.635 2.658; Si 2.367 1.211 -0.852; Si -0.280 2.552 -1.511; N 0.008 -0.722 1.585; N 0.637 1.184 -0.989; N -0.145 -1.868 -1.853; N -2.516 -0.806 -0.509; C 0.946 -2.846 -1.667; C 0.073 -1.188 -3.150; C -2.927 -1.627 0.653; C -3.451 0.333 -0.590; C -1.443 -2.582 -1.863; C -2.607 -1.611 -1.749; C 1.966 -2.867 2.535; C -0.856 -2.748 3.662; C -1.683 0.992 3.410; C 1.240 0.448 4.088; C 3.050 2.749 0.019; C 3.053 -0.227 0.160; C 3.215 1.112 -2.548; C 0.739 4.049 -2.067; C -1.414 3.228 -0.155; C -1.311 2.166 -3.062; H 0.845 -3.337 -0.691; H 1.910 -2.324 -1.715; H 0.921 -3.613 -2.468; H 1.019 -0.637 -3.111; H -0.721 -0.461 -3.348; H 0.102 -1.933 -3.970; H -3.985 -1.940 0.539; H -2.812 -1.034 1.568; H -2.294 -2.517 0.745; H -3.164 1.010 -1.402; H -3.427 0.887 0.357; H -4.486 -0.024 -0.761; H -1.441 -3.282 -1.014; H -1.548 -3.184 -2.789; H -2.614 -0.917 -2.602; H -3.565 -2.171 -1.779; H 2.629 -2.761 1.664; H 1.978 -3.924 2.850; H 2.394 -2.266 3.353; H -0.552 -2.163 4.544; H -0.748 -3.815 3.918; H -1.926 -2.551 3.486; H -2.434 1.205 2.632; H -1.637 1.874 4.069; H -2.048 0.141 4.009; H 1.004 -0.402 4.748; H 1.225 1.361 4.706; H 2.269 0.313 3.719; H 3.107 3.630 -0.635; H 4.072 2.536 0.377; H 2.437 3.010 0.897; H 2.768 -0.139 1.219; H 4.155 -0.205 0.095; H 2.718 -1.217 -0.181; H 3.111 0.113 -3.006; H 4.296 1.311 -2.450; H 2.804 1.847 -3.259; H 1.214 4.570 -1.223; H 0.055 4.766 -2.554; H 1.523 3.796 -2.799; H -1.940 2.440 0.401; H -2.166 3.923 -0.565; H -0.807 3.781 0.580; H -1.959 3.023 -3.312; H -1.959 1.280 -2.986; H -0.636 2.003 -3.920; H -0.281 -3.281 1.069; H 0.425 1.871 1.917"}}}, "run_times": ["r²SCAN single point on a molecule, to choose its spin, in VASP, 3 runs (73 atoms): 93 to 395 s each on 32 vCPUs (AMD EPYC).", "rev-vdW-DF2 relaxation of a crystal and its cell in VASP (146 atoms): 3,390 s on 16 vCPUs (AMD EPYC).", "single points on a crystal, up to r²SCAN+rVV10, in VASP (146 atoms): 1,512 s on 16 vCPUs (AMD EPYC).", "single points on a crystal, up to PBE0, in VASP (146 atoms): 3,622 s on 32 vCPUs (AMD EPYC).", "rev-vdW-DF2 single point on a molecule in its crystal's shape, in VASP (73 atoms): 1,885 s on 32 vCPUs (AMD EPYC).", "a search of a molecule's shapes, with the learned potential OrbMol-v2 (73 atoms): 198 s on 8 vCPUs (Intel Xeon).", "rev-vdW-DF2 relaxation of a molecule in VASP, 2 runs (73 atoms): 800 to 848 s each on 32 vCPUs (AMD EPYC).", "single points on a molecule, up to r²SCAN+rVV10, in VASP (73 atoms): 2,704 s on 32 vCPUs (AMD EPYC).", "single points on a molecule, up to PBE0, in VASP (73 atoms): 3,173 s on 32 vCPUs (AMD EPYC)."]}